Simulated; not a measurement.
{"series": "Ions by the loss of NEt2 from As(NEt2)X2, in the gas", "what_changes": "the ligand X", "about": "These values are gathered from the members' own records, and the series may have further members that aren't given here. A pair of members is compared in the methods that have both. The methods disagree on it if two put it in opposite orders, each by more than any stated margin, and it's otherwise too close to tell if one is within that margin. Signs are counted likewise. A percentage is null where the mean size is within the margin. Agreement between methods doesn't show that they're right.", "quantities": [{"quantity": "the threshold at 0 K of dissociative attachment, with the electron on what is lost, in eV", "methods_and_checks": ["A threshold is the least energy that an electron has to bring for the parts at rest, with no barrier or resonance calculated, and a negative one means that the step gives out energy. Single points in PySCF, in a triple-zeta basis with diffuse functions (quadruple zeta for CCSD(T)), on ωB97X-D3(BJ) structures, with a shared spin–orbit shift and, unless the value is vertical, zero-point energy. A member may never have been made. Each ion has the lowest form that any start reached. Other isomers weren't searched for, and may lie lower. Thresholds of attachment aren't checked against measurements."], "members": [{"member": "e⁻ + AsH2(NEt2) → AsH2 + NEt2⁻ (X = H)", "ωB97M-V": 1.52, "PBE0-D3(BJ)": 1.53, "r²SCAN-D4": 1.35, "B2GP-PLYP-D3(BJ)": 1.56, "CCSD(T)": 1.51}, {"member": "e⁻ + AsMe2(NEt2) → AsMe2 + NEt2⁻ (X = Me)", "ωB97M-V": 1.69, "PBE0-D3(BJ)": 1.67, "r²SCAN-D4": 1.49, "B2GP-PLYP-D3(BJ)": 1.72, "CCSD(T)": 1.72}, {"member": "e⁻ + AsCl2(NEt2) → AsCl2 + NEt2⁻ (X = Cl)", "ωB97M-V": 1.86, "PBE0-D3(BJ)": 1.85, "r²SCAN-D4": 1.7, "B2GP-PLYP-D3(BJ)": 1.92, "CCSD(T)": 1.9}], "agreement": {"margin": 0.05, "all methods": {"on_each_member's_sign": {"agree": 3, "disagree": 0}, "on_each_pair's_order": {"agree": 3, "disagree": 0}}, "PBE0-D3(BJ) against ωB97M-V": {"on_each_member's_sign": {"agree": 3, "disagree": 0}, "on_each_pair's_order": {"agree": 3, "disagree": 0}, "mean_difference": -0.00667, "mean_absolute_difference_as_percent_of_the_mean_size": 0.8, "mean_absolute_difference_in_changes_between_members_as_percent_of_their_mean_size": 8.8}, "r²SCAN-D4 against ωB97M-V": {"on_each_member's_sign": {"agree": 3, "disagree": 0}, "on_each_pair's_order": {"agree": 3, "disagree": 0}, "mean_difference": -0.177, "mean_absolute_difference_as_percent_of_the_mean_size": 10.5, "mean_absolute_difference_in_changes_between_members_as_percent_of_their_mean_size": 11.8}, "B2GP-PLYP-D3(BJ) against ωB97M-V": {"on_each_member's_sign": {"agree": 3, "disagree": 0}, "on_each_pair's_order": {"agree": 3, "disagree": 0}, "mean_difference": 0.0433, "mean_absolute_difference_as_percent_of_the_mean_size": 2.6, "mean_absolute_difference_in_changes_between_members_as_percent_of_their_mean_size": 8.8}, "CCSD(T) against ωB97M-V": {"on_each_member's_sign": {"agree": 3, "disagree": 0}, "on_each_pair's_order": {"agree": 3, "disagree": 0}, "mean_difference": 0.02, "mean_absolute_difference_as_percent_of_the_mean_size": 1.6, "mean_absolute_difference_in_changes_between_members_as_percent_of_their_mean_size": 14.7}}}, {"quantity": "the threshold at 0 K of dissociative ionisation, in eV", "methods_and_checks": ["A threshold is the least energy that an electron has to bring for the parts at rest, with no barrier or resonance calculated, and a negative one means that the step gives out energy. Single points in PySCF, in a triple-zeta basis with diffuse functions (quadruple zeta for CCSD(T)), on ωB97X-D3(BJ) structures, with a shared spin–orbit shift and, unless the value is vertical, zero-point energy. A member may never have been made. Each ion has the lowest form that any start reached. Other isomers weren't searched for, and may lie lower. The check that follows covers only the members that are marked as within it. On 16 measured thresholds of dissociative ionisation (of halomethanes, three hydrides and three carbonyls), ωB97M-V is off by a mean of 0.25 eV (2.1%), which passes the limit of 3% that was set beforehand, as do its trends."], "members": [{"member": "e⁻ + AsH2(NEt2) → AsH2⁺ + NEt2 + 2 e⁻ (X = H)", "ωB97M-V": 11.49, "PBE0-D3(BJ)": 11.6, "r²SCAN-D4": 11.62, "B2GP-PLYP-D3(BJ)": 11.57, "CCSD(T)": 11.59}, {"member": "e⁻ + AsMe2(NEt2) → AsMe2⁺ + NEt2 + 2 e⁻ (X = Me)", "ωB97M-V": 10.12, "PBE0-D3(BJ)": 10.11, "r²SCAN-D4": 10.04, "B2GP-PLYP-D3(BJ)": 10.22, "CCSD(T)": 10.32}, {"member": "e⁻ + AsCl2(NEt2) → AsCl2⁺ + NEt2 + 2 e⁻ (X = Cl)", "ωB97M-V": 11.12, "PBE0-D3(BJ)": 11.1, "r²SCAN-D4": 10.96, "B2GP-PLYP-D3(BJ)": 11.2, "CCSD(T)": 11.24}], "agreement": {"margin": 0.05, "all methods": {"on_each_member's_sign": {"agree": 3, "disagree": 0}, "on_each_pair's_order": {"agree": 3, "disagree": 0}}, "PBE0-D3(BJ) against ωB97M-V": {"on_each_member's_sign": {"agree": 3, "disagree": 0}, "on_each_pair's_order": {"agree": 3, "disagree": 0}, "mean_difference": 0.0267, "mean_absolute_difference_as_percent_of_the_mean_size": 0.4, "mean_absolute_difference_in_changes_between_members_as_percent_of_their_mean_size": 9.5}, "r²SCAN-D4 against ωB97M-V": {"on_each_member's_sign": {"agree": 3, "disagree": 0}, "on_each_pair's_order": {"agree": 3, "disagree": 0}, "mean_difference": -0.0367, "mean_absolute_difference_as_percent_of_the_mean_size": 1.1, "mean_absolute_difference_in_changes_between_members_as_percent_of_their_mean_size": 21.2}, "B2GP-PLYP-D3(BJ) against ωB97M-V": {"on_each_member's_sign": {"agree": 3, "disagree": 0}, "on_each_pair's_order": {"agree": 3, "disagree": 0}, "mean_difference": 0.0867, "mean_absolute_difference_as_percent_of_the_mean_size": 0.8, "mean_absolute_difference_in_changes_between_members_as_percent_of_their_mean_size": 1.5}, "CCSD(T) against ωB97M-V": {"on_each_member's_sign": {"agree": 3, "disagree": 0}, "on_each_pair's_order": {"agree": 3, "disagree": 0}, "mean_difference": 0.14, "mean_absolute_difference_as_percent_of_the_mean_size": 1.3, "mean_absolute_difference_in_changes_between_members_as_percent_of_their_mean_size": 7.3}}}, {"quantity": "the threshold at 0 K of dissociative attachment, with the electron on what remains, in eV", "methods_and_checks": ["A threshold is the least energy that an electron has to bring for the parts at rest, with no barrier or resonance calculated, and a negative one means that the step gives out energy. Single points in PySCF, in a triple-zeta basis with diffuse functions (quadruple zeta for CCSD(T)), on ωB97X-D3(BJ) structures, with a shared spin–orbit shift and, unless the value is vertical, zero-point energy. A member may never have been made. Each ion has the lowest form that any start reached. Other isomers weren't searched for, and may lie lower. Thresholds of attachment aren't checked against measurements."], "members": [{"member": "e⁻ + AsH2(NEt2) → AsH2⁻ + NEt2 (X = H)", "ωB97M-V": 0.99, "PBE0-D3(BJ)": 0.94, "r²SCAN-D4": 0.79, "B2GP-PLYP-D3(BJ)": 1.1, "CCSD(T)": 1.02}, {"member": "e⁻ + AsMe2(NEt2) → AsMe2⁻ + NEt2 (X = Me)", "ωB97M-V": 1.72, "PBE0-D3(BJ)": 1.68, "r²SCAN-D4": 1.52, "B2GP-PLYP-D3(BJ)": 1.79, "CCSD(T)": 1.75}, {"member": "e⁻ + AsCl2(NEt2) → AsCl2⁻ + NEt2 (X = Cl)", "note": "The methods disagree on the spin of AsCl2⁻: the triplet is lower in r²SCAN-D4, by up to 0.04 eV. The relaxed AsCl2⁻ is taken as the singlet in every method.", "ωB97M-V": 0.75, "PBE0-D3(BJ)": 0.77, "r²SCAN-D4": 0.69, "B2GP-PLYP-D3(BJ)": 0.89, "CCSD(T)": 0.84}], "agreement": {"margin": 0.05, "all methods": {"on_each_member's_sign": {"agree": 3, "disagree": 0}, "on_each_pair's_order": {"agree": 3, "disagree": 0}}, "PBE0-D3(BJ) against ωB97M-V": {"on_each_member's_sign": {"agree": 3, "disagree": 0}, "on_each_pair's_order": {"agree": 3, "disagree": 0}, "mean_difference": -0.0233, "mean_absolute_difference_as_percent_of_the_mean_size": 3.2, "mean_absolute_difference_in_changes_between_members_as_percent_of_their_mean_size": 7.2}, "r²SCAN-D4 against ωB97M-V": {"on_each_member's_sign": {"agree": 3, "disagree": 0}, "on_each_pair's_order": {"agree": 3, "disagree": 0}, "mean_difference": -0.153, "mean_absolute_difference_as_percent_of_the_mean_size": 13.3, "mean_absolute_difference_in_changes_between_members_as_percent_of_their_mean_size": 14.4}, "B2GP-PLYP-D3(BJ) against ωB97M-V": {"on_each_member's_sign": {"agree": 3, "disagree": 0}, "on_each_pair's_order": {"agree": 3, "disagree": 0}, "mean_difference": 0.107, "mean_absolute_difference_as_percent_of_the_mean_size": 9.2, "mean_absolute_difference_in_changes_between_members_as_percent_of_their_mean_size": 7.2}, "CCSD(T) against ωB97M-V": {"on_each_member's_sign": {"agree": 3, "disagree": 0}, "on_each_pair's_order": {"agree": 3, "disagree": 0}, "mean_difference": 0.05, "mean_absolute_difference_as_percent_of_the_mean_size": 4.3, "mean_absolute_difference_in_changes_between_members_as_percent_of_their_mean_size": 6.2}}}]}